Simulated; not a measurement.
{"formula": "Cs2UCl4F2", "space_group": "P-1", "property": "Bader charges", "method": {"name": "r²SCAN+U (U = 1 eV on uranium), with Bader's analysis of the density", "program": "our DFT code", "known_error": "In our tests on over 100 crystals, our DFT code's and VASP's mean charges of an element differed by 0.01 e in the median, and by about 0.3 e at most, in perchlorates, where our DFT code's match a calculation with all the electrons."}, "notes": ["A Bader charge is not an oxidation state: in a salt it's usually smaller, and in an alloy it also counts how the atoms share the space.", "Our own script averages the atoms' charges, and gives any maximum of the density on a bond between two like atoms of a non-metal or metalloid to those atoms.", "The values leave out spin–orbit coupling.", "The remaining notes are on the crystal's structure and ground state.", "The ground state's moments on uranium are the spins alone, without the orbital moments that spin–orbit coupling brings. The real moments on uranium, and their order, may be quite different, or they may vanish.", "An order of f orbitals can distort a crystal far more here than it really does.", "In our tests on UO₂, CeO₂ and CeF₃, the gap in r²SCAN+U was about 1 to 3 eV too narrow (against the measured gaps in Chen and Kaltsoyannis, J. Phys. Chem. C 126, 11426, 2022; Lukens et al., Chemical Science, 2023; and Itoh et al., Journal of Luminescence, 2009).", "With spin–orbit coupling a gap in r²SCAN+U is usually too narrow, so it needn't be nearer the real one than the gap without.", "r²SCAN+U can choose the wrong magnetic order, or give one to a crystal that really has none."], "caution": "The crystal's structure or ground state is in some doubt; see the notes after the results.", "values": {"mean_charges_e": {"Cs": 0.9, "U": 2.6, "Cl": -0.74, "F": -0.72}, "mean_basin_volumes_Å3": {"Cs": 38.4, "U": 18.6, "Cl": 34.9, "F": 19.0}}, "structure": {"cell": {"a": 5.884, "b": 7.204, "c": 7.21, "alpha": 65.5, "beta": 82.41, "gamma": 81.15}, "sites": [["Cs", "2i", 0.321, 0.345, 0.3242], ["U", "1a", 0, 0, 0], ["Cl", "2i", 0.1982, 0.8562, 0.3562], ["Cl", "2i", 0.2111, 0.3453, 0.8438], ["F", "2i", 0.2676, 0.8376, 0.8892]], "relaxed_in": "r²SCAN+U (U = 1 eV on uranium)", "starting_structure": "a calculated one, made by putting other elements into a structure from the Materials Project or the Crystallography Open Database and relaxing it with the learned potential PET-OMat"}, "ground_state": {"method": "r²SCAN+U", "program": "our DFT code", "energy_above_hull_meV_per_atom": 10, "magnetic_order": "ferromagnetic", "kind_of_order_is_decided_in_this_method": false}, "notes_on_the_results": {"notes": ["The remaining notes are on the crystal's structure and ground state.", "The crystal's relaxation began in space group C2/m with 9 atoms in the primitive cell, and didn't keep that symmetry.", "The magnetic order is undecided, since the lowest states are too close to rank with confidence."]}, "run_times": {"this_property": ["Our DFT code, r²SCAN+U single point with Bader charges (9 atoms, 168 k-points, spin-polarised): 45 s on 16 vCPUs (Intel Xeon)."]}}